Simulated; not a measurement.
{"property": "capture of carriers at a defect's level", "host": "4H-SiC", "formula": "SiC", "space_group": "P6_3mc", "defect": "O on a site of C next to O on a site of C", "symbol": "O_C–O_C", "level": "(+1/0)", "lies_on": "the hexagonal site of C and the hexagonal site of C", "series": ["Capture at the levels of O_C–O_C in 4H-SiC", "Capture at the (+1/0) level of O_C in 4H-SiC, alone and with a neighbouring defect"], "method": "Every value is calculated by DFT, and not measured, in our plane-wave PAW DFT code. Each is under its method's name: the screened hybrid HSE06; DD-r²SCAN, which is r²SCAN with a share of 1/ε∞ = 0.151 of unscreened exact exchange; the middle-range hybrid HISS; or plain r²SCAN, whose gap is too narrow. The cell has 160 sites, on r²SCAN's lattice, with a shifted 2×2×2 k-mesh and smooth cutoffs centred on 510 eV (HSE06 and HISS) and 540 eV (DD-r²SCAN and r²SCAN). Each charge's start came from a search of many sites, shapes and spins in r²SCAN and HSE06, on an earlier build. HSE06 relaxed those starts. To find two states that a downhill path joins, one charge's structure is then given the other charge and relaxed. Each method relaxed both states at those spins, and followed each along the line through the minima, with closed shells kept unpolarised. Lower electronic states were searched for at both minima's structures, and not at the other points. The points take a looser SCF tolerance than the default, which moved a test's energy by under 0.2 meV. Where the carrier leaves its orbital on the defect, the difference of the two curves is extended as a straight line. Levels have Kumagai and Oba's correction (Phys. Rev. B 89, 195205), and count from that method's own band edges. The ions beyond the cell are added, as a second vibration that a point charge displaces, to the relaxation energies, Huang–Rhys factors, light, barriers and cross-sections. Cross-sections follow Alkauskas, Yan and Van de Walle (Phys. Rev. B 90, 075202), on each method's anharmonic curves. All take HSE06's electron–phonon coupling with the bands within 26 meV of the edge, uncorrected for the cell's charge, and a point charge's Sommerfeld factor at HSE06's harmonic mean mass. That analysis is by our own code. There is no spin–orbit coupling, dispersion term, vibrational entropy or narrowing of the gap by vibrations.", "lab_check": {"result": "This kind missed most of the marks that were set before it was compared with measurements. Only its levels passed. The figures are HSE06's, mostly for Si, Ge and GaN, and no gate oxide or silicon nitride was checked.", "levels": "Passed in HSE06 and DD-r²SCAN, and missed in the other two. 55 of 57 were found, and missed by 0.13 eV on average (10% of the gap), and by up to 0.67. DD-r²SCAN's missed by 0.13, HISS's by 0.18 and r²SCAN's by 0.28. Differences within a host missed by 0.14 eV, which is 90% of their mean size, though those over 0.2 eV had the right sign in 93% of pairs. The only three in oxides (Ga₂O₃ and ZnO) were all about 0.4 eV too shallow (34 to 71% of their depth). HSE06's gaps of GaN and AlN are 8% too narrow, and the other hybrids' 5 to 16% too wide. Oxides' gaps may be further off.", "relaxation_energies": "Missed. 20 were too large by 0.17 eV on average (53% of the measured mean), as an offset and not a factor, and the other hybrids' were larger still. In GaN about 0.07 eV of that comes from how the measured ones are defined. Changes within a host were good to 28%, and those over 0.1 eV had the right sign in 96% of pairs. Ten phonon energies were 37% too low, largely as they leave out the ions beyond the cell.", "light": "Missed. All 16 energies were too low, by 0.45 eV on average (17%; DD-r²SCAN's missed by 12% and HISS's by 11%) and by up to 1.3 in ZnO, though changes over 0.2 eV within a host all had the right sign. Ten widths in GaN were within 11% on average, but their order was unreliable.", "cross_sections": "Missed badly. 30 of 44 got a value. The 16 that release under three times their relaxation energy were off by a median factor of 10, and by up to 10⁵. The other 14 were off by a median factor of about 6,000, and by up to 10¹⁰ or more, nearly all too low, as were all 7 at attractive centres.", "barriers": "Missed. The cross-sections' own had a value for only 11, which missed by 0.02 eV on average, or as much as their size. Of the 16 classical barriers on the curves, 8 were under 0.1 eV, and the rest were 0.12 to 2.3 eV. So a high barrier or a small cross-section here doesn't show that the real capture is slow."}, "known_error": "A random sample, of 69 levels of 25 defects, was repeated in HSE06 in a cell about twice as large, at one k-point. In gaps over 2 eV the levels moved by 0.3% of the gap on average, the relaxation energies by 1.5% of their mean and the barriers by 5% of theirs. In narrower gaps those were 1.3%, 7% and 27%, the last mostly in a few cases. Cross-sections typically moved under twofold, but at worst by over 10⁵ (in Ge). By the later, fuller set of those repeats, about one in nine distances between the minima, and one in seven Huang–Rhys factors, moved by 10% or more. Searching 26 crossings in all coordinates changed their barriers by about 20% of their mean, and lowered 5 by over 0.1 eV. In a small cell, VASP's HSE06 repeated 172 sums of the two relaxation energies to 0.3% of their mean in the wider gaps, and to 0.5% in the narrower. In one more it ended in another electronic state, and was 55% higher. A barrier that rests on an extended curve is rough. Searching 61 defects again, with three times the random moves, found a lower state at 7 of their 183 stable charges (4%).", "definitions": "Q is the mass-weighted distance along the straight line from the higher charge's minimum (x = 0) to the lower's (x = 1). A charge's relaxation energy is its energy at the other's structure above its own minimum. Its phonon energy is from the cell's curvature along Q about that minimum, and its Huang–Rhys factor counts the phonons in its relaxation. A barrier on the curves is the least classical energy at which the two states meet, with the carrier at its band's edge. Tunnelling or a crossing off the line can make a real activation energy far lower, and a repulsive centre's field adds to it. Marcus's is (released − λ)²/4λ, for the mean relaxation energy λ, where the two are within twofold. A capture is inverted if it releases more than the final charge's relaxation energy. Light's energies are vertical ones, between the level and that band's edge. They're given where they lie in the gap and both charges keep the carrier on the defect, and don't show that it glows. A width is at half height, for a Gaussian. It takes one vibration along the line for all those in the cell, and so is narrower than they would give wherever soft and stiff ones both take part. A cross-section is for direct capture by many phonons alone, into one final structure, and is the coefficient over √(3kT/m), with the density-of-states mass. It leaves out capture through excited or hydrogen-like states, other vibrations, Auger capture and light, so a real one can be far larger. The carrier is taken to be in its band, though many oxides trap holes by themselves. A host's atom between the sites, with an empty site beside it, has sometimes just swung aside by about 1 Å, with its bonds whole. A small v is a vacancy.", "notes_with_values_in_HSE06_unless_they_name_another_method": ["Some of these results are doubtful; see the notes after them."], "band_gap_eV": {"HSE06": 3.14, "DD-r²SCAN": 3.5, "HISS": 3.68, "r²SCAN": 2.61}, "level_above_valence_band_eV": {"HSE06": 2.19, "DD-r²SCAN": 2.41, "HISS": 2.63, "r²SCAN": 1.83}, "distance_between_the_minima_u½Å": {"HSE06": 2.1, "DD-r²SCAN": 1.93, "HISS": 1.87, "r²SCAN": 2.04}, "longest_move_of_an_atom_Å": {"HSE06": 0.38, "DD-r²SCAN": 0.33, "HISS": 0.32, "r²SCAN": 0.37}, "part_of_each_relaxation_energy_from_ions_beyond_the_cell_eV": 0.09, "states": [{"charge": 1, "net_spin_μB": 1, "structure_in_HSE06": "One O lies 0.39 Å from a 4-fold site of C, with 3 Si at 1.81 to 1.87 Å. One O lies between the sites, with 2 Si at 1.67 to 1.71 Å. A 4-fold site of C is empty, 3.41 Å from the O and 1.05 Å from the O. Those two atoms are 2.52 Å apart.", "relaxation_energy_eV": {"HSE06": 0.55, "DD-r²SCAN": 0.56, "HISS": 0.59, "r²SCAN": 0.53}, "phonon_energy_meV": {"HSE06": 29, "DD-r²SCAN": 32, "HISS": 34, "r²SCAN": 29}, "Huang_Rhys_factor": {"HSE06": 17.0, "DD-r²SCAN": 15.0, "HISS": 16.0, "r²SCAN": 16.0}}, {"charge": 0, "net_spin_μB": 0, "structure_in_HSE06": "One O lies 0.46 Å from a 4-fold site of C, with 3 Si at 1.78 to 1.88 Å. One O lies between the sites, with 2 Si at 1.67 to 1.72 Å. A 4-fold site of C is empty, 3.48 Å from the O and 1.35 Å from the O. Those two atoms are 2.37 Å apart. Of the host's other atoms, these have drawn together: Si–Si from 3.08 to 2.33 Å.", "relaxation_energy_eV": {"HSE06": 0.55, "DD-r²SCAN": 0.53, "HISS": 0.56, "r²SCAN": 0.5}, "phonon_energy_meV": {"HSE06": 33, "DD-r²SCAN": 35, "HISS": 37, "r²SCAN": 33}, "Huang_Rhys_factor": {"HSE06": 14.0, "DD-r²SCAN": 13.0, "HISS": 14.0, "r²SCAN": 13.0}}], "electron_capture": {"reaction": "O_C–O_C(+1) + e⁻ → O_C–O_C(0)", "centre": "attractive", "energy_released_eV": {"HSE06": 0.95, "DD-r²SCAN": 1.09, "HISS": 1.05, "r²SCAN": 0.78}, "barrier_rests_on_an_extended_curve_in": "DD-r²SCAN", "barrier_on_the_curves_eV": {"r²SCAN": 0.07}, "Marcus's_barrier_eV": {"HSE06": 0.07, "DD-r²SCAN": 0.14, "HISS": 0.1, "r²SCAN": 0.03}, "emitted_light_eV": {"HSE06": 0.4, "DD-r²SCAN": 0.56, "HISS": 0.49, "r²SCAN": 0.28}, "its_width_at_0_K_eV": {"DD-r²SCAN": 0.34, "HISS": 0.35}, "absorbed_light_that_frees_the_carrier_eV": {"HSE06": 1.5, "DD-r²SCAN": 1.66, "HISS": 1.65, "r²SCAN": 1.31}, "doubts_on_the_cross_section": "A value over 1.2e-13 cm² passes what s-wave scattering allows at 300 K, so it only shows that the capture is very fast.", "direct_multiphonon_cross_section_at_300_K_cm²": {"HSE06": 5e-14, "DD-r²SCAN": 6e-15, "HISS": 1.6e-14, "r²SCAN": 1.4e-13}, "its_range_among_the_hybrids_in_decades": 0.9, "in_HSE06": {"coupling_eV_per_u½Å": 0.076, "coupling_taken_at": "O_C–O_C(0)", "Sommerfeld_factor_at_300_K": 9.5, "coefficient_at_300_K_cm³_per_s": 9.9e-07, "cross_section_cm²": {"150 K": 6.3e-14, "450 K": 5.2e-14}, "its_activation_energy_near_300_K_eV": 0.0}}, "hole_capture": {"reaction": "O_C–O_C(0) + h⁺ → O_C–O_C(+1)", "centre": "neutral", "energy_released_eV": {"HSE06": 2.19, "DD-r²SCAN": 2.41, "HISS": 2.63, "r²SCAN": 1.83}, "barrier_on_the_curves_eV": {"DD-r²SCAN": "not found, as too few points count", "HISS": "over 2.5"}, "Marcus's_barrier_eV": {"HSE06": 1.23, "DD-r²SCAN": 1.59, "HISS": 1.82, "r²SCAN": 0.84}, "emitted_light_eV": {"HSE06": 1.64, "DD-r²SCAN": 1.85, "HISS": 2.03, "r²SCAN": 1.3}, "its_width_at_0_K_eV": {"HSE06": 0.36, "DD-r²SCAN": 0.37, "HISS": 0.39, "r²SCAN": 0.36}, "absorbed_light_that_frees_the_carrier_eV": {"HSE06": 2.74, "DD-r²SCAN": 2.94, "HISS": 3.19, "r²SCAN": 2.33}, "doubts_on_the_cross_section": "In HSE06 the capture releases over three times its relaxation energy, where one vibration gives far too little, and other routes usually take over.", "direct_multiphonon_cross_section_at_300_K_cm²": {"HSE06": "under 1e-24", "HISS": "under 1e-24", "r²SCAN": 8.8e-23}, "in_HSE06": {"coupling_eV_per_u½Å": 0.0069, "coupling_taken_at": "O_C–O_C(+1)", "Sommerfeld_factor_at_300_K": 1.0}}, "agreement_between_methods": {"the_level_lies": {"in the gap's upper half": "HSE06, DD-r²SCAN, HISS and r²SCAN"}, "the_lower_barrier_on_the_curves_is": {"the electron's": "HSE06, HISS and r²SCAN"}, "the_electron's_capture_is": {"inverted": "HSE06, DD-r²SCAN, HISS and r²SCAN"}, "the_hole's_capture_is": {"inverted": "HSE06, DD-r²SCAN, HISS and r²SCAN"}, "range_of_λ_among_the_hybrids_as_percent_of_its_mean": 6}, "atoms_in_HSE06": {"orbital_that_takes_the_carrier": "By Löwdin's projections at x = 0.5 and one k-point, which can make like atoms differ, it has 41% on Si7 (mostly p) and 11% on Si1 (mostly p), and 9% on the half of the atoms that is furthest from the defect.", "bonds_and_near_distances_that_change_most_Å_from_+1_to_0": ["Si7–C4 1.876 → 1.940", "C5–Si7 1.879 → 1.934", "C6–Si6 1.896 → 1.935", "Si5–C2 1.844 → 1.881", "Si8–C3 1.885 → 1.855", "Si3–O1 1.810 → 1.780"], "columns": "atom | place at x = 0, in Å from the defect's middle | move to x = 1, in Å | moments at x = 0 and 1, in μB", "nearest_atoms": ["O1 | 1.96 -0.05 -0.11 | 0.07 -0.02 -0.04 | 0.00 0.00", "O2 | -0.52 0.27 0.09 | 0.27 0.04 0.26 | 0.07 0.00", "Si1 | -0.59 -1.25 0.79 | 0.05 -0.01 0.05 | 0.08 0.00", "Si2 | -1.28 1.69 0.67 | 0.01 -0.03 0.00 | 0.01 0.00", "Si3 | 3.25 -1.09 0.63 | 0.02 -0.01 -0.01 | 0.00 0.00", "Si4 | 1.68 -0.20 -1.92 | -0.01 -0.01 -0.01 | 0.01 0.00", "Si5 | 1.68 1.65 0.62 | -0.07 -0.05 -0.01 | 0.01 0.00", "Si6 | -2.95 -1.29 0.73 | 0.09 0.07 -0.07 | 0.05 0.00", "Si7 | -1.47 -0.26 -1.97 | -0.08 -0.02 0.13 | 0.32 0.00", "C1 | 0.19 2.59 0.01 | -0.02 0.02 -0.02 | 0.01 0.00", "C2 | 3.21 2.47 0.01 | -0.03 -0.02 0.01 | 0.00 0.00", "C3 | 0.03 -1.12 2.55 | 0.03 -0.03 0.06 | 0.01 0.00", "C4 | 0.13 -1.10 -2.47 | -0.03 0.01 0.01 | 0.02 0.00", "C5 | -1.43 1.55 -2.49 | -0.01 -0.01 0.00 | 0.02 0.00", "C6 | -3.04 -1.15 2.62 | 0.01 0.02 -0.03 | 0.01 0.00", "Si8 | 1.60 -1.99 3.13 | 0.01 -0.01 0.02 | 0.00 0.00"]}, "curves_in_HSE06": {"columns": "x | Q in u½Å | the cell's energy in eV above its own minimum, of O_C–O_C(+1) | of O_C–O_C(0). Brackets mark a point that the curve leaves out, as one charge's electrons are changing their state there or before it, and a dash one that wasn't obtained.", "points": ["-2.38 | -5.00 | 2.624 | –", "-2.02 | -4.24 | 1.678 | (2.668)", "-1.26 | -2.65 | 0.551 | (1.528)", "-0.55 | -1.16 | 0.123 | 0.912", "0.00 | 0.00 | 0.000 | 0.457", "0.25 | 0.53 | 0.028 | 0.276", "0.50 | 1.05 | 0.115 | 0.131", "0.75 | 1.58 | 0.260 | 0.035", "1.00 | 2.10 | 0.465 | 0.000", "1.51 | 3.17 | 1.089 | 0.169", "1.94 | 4.08 | 1.884 | 0.630", "2.78 | 5.84 | 4.355 | 2.631"]}, "host_crystal": {"primitive_cell_Å": ["3.0779 0.0000 0.0000", "-1.5390 2.6655 0.0000", "0.0000 0.0000 10.0772"], "supercell_matrix": [[0, 4, 0], [2, -1, -1], [-5, -2, 0]], "nearest_image_Å": 12.3, "means_over_directions_in_r²SCAN": {"optical_permittivity": 6.64, "static_permittivity": 10.0, "mean_longitudinal_optical_phonon_meV": 121}, "masses_of_one_band_and_valley_in_HSE06": {"electron": {"density_of_states": 0.35, "harmonic_mean": 0.34}, "hole": {"density_of_states": 1.6, "harmonic_mean": 0.68}}}, "notes_on_the_results": {"notes_with_values_in_HSE06_unless_they_name_another_method": ["In O_C–O_C(+1), O has left its site.", "O_C–O_C(+1) is never the lowest charge (a negative U), by at least 0.17 eV: +2 and 0 are equal at 2.37 eV from the valence band's edge.", "In O_C–O_C(0), O has left its site."]}, "run_times": ["HSE06 relaxation and search for lower electronic states in our DFT code, 3 runs (160 atoms): 26 to 36 s each on one H100.", "HSE06 in our DFT code: both charges' relaxations, the points of both curves, and the searches for lower electronic states (160 atoms): 217 s on one H100.", "HSE06 relaxation of the perfect supercell, and band edges in the primitive cell, in our DFT code (160 atoms): 17 s on one H200.", "HSE06 electron–phonon couplings with the band edges in our DFT code (160 atoms): 135 s on one H100.", "DD-r²SCAN in our DFT code: both charges' relaxations, the points of both curves, and the searches for lower electronic states (160 atoms): 287 s on one H100.", "DD-r²SCAN relaxation of the perfect supercell, and band edges in the primitive cell, in our DFT code (160 atoms): 22 s on one H200.", "HISS in our DFT code: both charges' relaxations, the points of both curves, and the searches for lower electronic states (160 atoms): 320 s on one H100.", "HISS relaxation of the perfect supercell, and band edges in the primitive cell, in our DFT code (160 atoms): 24 s on one H200.", "r²SCAN in our DFT code: both charges' relaxations, the points of both curves, and the searches for lower electronic states (160 atoms): 1,783 s on 32 vCPUs (AMD EPYC 9755).", "r²SCAN relaxation of the perfect supercell, and band edges in the primitive cell, in our DFT code (160 atoms): 27 s on 32 vCPUs (AMD EPYC)."]}